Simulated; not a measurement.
{"formula": "C13H11BF2N2O", "space_group": "P-1", "property": "Bader charges", "method": {"name": "r²SCAN+rVV10, with Bader's analysis of the density", "program": "our DFT code", "known_error": "In our tests on over 100 crystals, our DFT code's and VASP's mean charges of an element differed by 0.01 e in the median, and by about 0.3 e at most, in perchlorates, where our DFT code's match a calculation with all the electrons."}, "notes": ["Sites are numbered by element in the order of the structure's list, and are given only where an element's atoms differ by 0.05 e or more.", "A Bader charge is not an oxidation state: in a salt it's usually smaller, and in an alloy it also counts how the atoms share the space.", "Our own script averages the atoms' charges, and gives any maximum of the density on a bond between two like atoms of a non-metal or metalloid to those atoms.", "The remaining notes are on the crystal's structure and ground state.", "In a crystal of molecules, the gap in r²SCAN+rVV10 was typically 35 to 45% narrower than by G₀W₀ in our tests."], "structure": {"cell": {"a": 8.6, "b": 8.523, "c": 9.126, "alpha": 64.11, "beta": 89.04, "gamma": 72.31}, "sites": [["C", "2i", 0.0425, 0.2646, 0.0526], ["C", "2i", 0.0963, 0.2912, 0.4354], ["C", "2i", 0.1544, 0.2757, 0.2908], ["C", "2i", 0.1523, 0.0789, 0.0717], ["C", "2i", 0.153, 0.9153, 0.2051], ["C", "2i", 0.182, 0.293, 0.5607], ["C", "2i", 0.2576, 0.7495, 0.2159], ["C", "2i", 0.3113, 0.2674, 0.2427], ["C", "2i", 0.3477, 0.2768, 0.5804], ["C", "2i", 0.3452, 0.9228, 0.9643], ["C", "2i", 0.357, 0.7524, 0.0934], ["C", "2i", 0.4476, 0.2593, 0.327], ["C", "2i", 0.4661, 0.2607, 0.4785], ["H", "2i", 0.0822, 0.7068, 0], ["H", "2i", 0.0748, 0.9185, 0.2987], ["H", "2i", 0.0903, 0.3698, 0.9653], ["H", "2i", 0.1125, 0.303, 0.6583], ["H", "2i", 0.2617, 0.6201, 0.3193], ["H", "2i", 0.3269, 0.2658, 0.125], ["H", "2i", 0.3868, 0.278, 0.6925], ["H", "2i", 0.4194, 0.9328, 0.8651], ["H", "2i", 0.4426, 0.6264, 0.0986], ["H", "2i", 0.4115, 0.7506, 0.4807], ["H", "2i", 0.442, 0.75, 0.7323], ["B", "2i", 0.1237, 0.7138, 0.7043], ["O", "2i", 0.0605, 0.6949, 0.5631], ["N", "2i", 0.0295, 0.2758, 0.2062], ["N", "2i", 0.2463, 0.0835, 0.9531], ["F", "2i", 0.1661, 0.8734, 0.6478], ["F", "2i", 0.2593, 0.5613, 0.7999]], "relaxed_in": "r²SCAN+rVV10", "starting_structure": "a measured one from the Crystallography Open Database"}, "values": {"mean_charges_e": {"C": 0.19, "H": 0.08, "B": 2.45, "O": -1.32, "N": -1.41, "F": -0.86}, "charges_of_unlike_sites_e": {"C1": 0.36, "C2": 0.64, "C3": 0.55, "C4": 0.56, "C5": -0.04, "C6": 0.03, "C7": -0.05, "C8": -0.02, "C9": -0.02, "C10": 0.56, "C11": -0.05, "C12": -0.02, "C13": -0.01, "H1": 0.07, "H2": 0.11, "H3": 0.07, "H4": 0.1, "H5": 0.07, "H6": 0.08, "H7": 0.1, "H8": 0.05, "H9": 0.08, "H10": 0.07, "H11": 0.11, "N1": -1.51, "N2": -1.3}, "mean_basin_volumes_Å3": {"C": 10.5, "H": 6.2, "B": 1.1, "O": 14.6, "N": 13.8, "F": 17.1}}, "ground_state": {"method": "r²SCAN+rVV10", "program": "our DFT code", "energy_above_hull_meV_per_atom": 226, "magnetic_order": "none"}, "notes_on_the_results": {"notes": ["The remaining notes are on the crystal's structure and ground state.", "Its volume ends 7% smaller and its cell's b ends 6% shorter than in the measured structure from which it began. The calculation leaves out thermal and zero-point expansion."]}, "run_times": {"this_property": ["Our DFT code, r²SCAN+rVV10 single point with Bader charges (60 atoms, 80 k-points): 39 s on 16 vCPUs (AMD EPYC)."]}}